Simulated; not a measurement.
{"formula": "BaAlSn", "space_group": "Pnma", "property": "Bader charges", "method": {"name": "r²SCAN, with Bader's analysis of the density", "program": "our DFT code", "known_error": "In our tests on over 100 crystals, our DFT code's and VASP's mean charges of an element differed by 0.01 e in the median, and by about 0.3 e at most, in perchlorates, where our DFT code's match a calculation with all the electrons."}, "notes": ["A Bader charge is not an oxidation state: in a salt it's usually smaller, and in an alloy it also counts how the atoms share the space.", "Our own script averages the atoms' charges, and gives any maximum of the density on a bond between two like atoms of a non-metal or metalloid to those atoms.", "Electrons between the atoms, as in an electride, count as an atom's unless the density has a maximum there.", "The values leave out spin–orbit coupling."], "values": {"mean_charges_e": {"Ba": 1.2, "Al": 0.45, "Sn": -1.66}, "mean_basin_volumes_Å3": {"Ba": 30.2, "Al": 22.8, "Sn": 43.1}}, "structure": {"cell": {"a": 8.094, "b": 4.558, "c": 10.423}, "sites": [["Ba", "4c", 0.0132, 0.25, 0.1964], ["Al", "4c", 0.1316, 0.25, 0.561], ["Sn", "4c", 0.2836, 0.25, 0.9259]], "relaxed_in": "r²SCAN", "starting_structure": "a calculated one from the Alexandria database"}, "ground_state": {"method": "r²SCAN", "program": "our DFT code", "energy_above_hull_meV_per_atom": 64, "magnetic_order": "none"}, "notes_on_the_results": {"notes": ["The remaining notes are on the crystal's structure and ground state.", "Another structure of this formula, one from Alexandria in space group P6_3/mmc, lies 55 meV per atom below the crystal."]}, "run_times": {"this_property": ["Our DFT code, r²SCAN single point with Bader charges (12 atoms, 240 k-points): 23 s on 16 vCPUs (Intel Xeon)."]}}